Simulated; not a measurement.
{"film": "Rh", "face": "Rh(111)", "precursor": "Rh(EtCp)(chd)", "co_reactants": ["(CH3)2NNH2"], "abbreviations": {"EtCpH": "1-ethylcyclopentadiene, C7H10", "EtCp": "ethylcyclopentadienyl, C7H9", "chd": "1,3-cyclohexadiene, C6H8", "C6H6": "benzene, C6H6"}, "about": "A calculated cycle of thermal atomic layer deposition (ALD), in growth on one face of the film itself, so it says nothing of nucleation on another material. Its values are calculated, and use a measurement only where they say so. The precursor and the process may never have been tried, and volatility wasn't calculated. * marks an adsorbed species, (g) a gas and (s) a solid. Formulas show which atoms are joined, and no multiple bonds.", "caveat": "In rev-vdW-DF2's tests of this slab with Cl, CO and an adatom, a finer k-mesh than the energies' moved an energy of adsorption by up to 0.01 eV (0.6%), a wider cell (where the site was the same) by 0.04 eV (2.1%), and more held layers by 0.06 eV (3.0%), where the percentages are of those energies' mean size. The clean slab has no moment in rev-vdW-DF2, but r²SCAN+rVV10 has a magnetic state that is 3 meV an atom lower, which isn't used.", "series": ["Thermal ALD on Rh(111) with (CH3)2NNH2, in which the metal's precursor changes", "Thermal ALD on Rh(111) from Rh(EtCp)(chd), in which the co-reactant changes", "Thermal ALD from Rh(EtCp)(chd) and (CH3)2NNH2, in which the film or its face changes"], "conditions": "Rh(EtCp)(chd) at 10 Pa for 2 s, then (CH3)2NNH2 at 100 Pa for 10 s, each followed by 5 s in vacuum.", "method": {"slab": "The slab was cut from the crystal at rev-vdW-DF2's lattice (a = 3.811 Å), and is 6.6 Å thick, with its lowest 50% of atoms held.", "dft": "Plane-wave PAW DFT in our DFT code. Each adsorbed fragment and each step was calculated alone on a slab about 11 to 14 Å wide. Learned potentials proposed poses and paths, and rev-vdW-DF2 gave the structures and the adsorbates' harmonic vibrations. r²SCAN+rVV10, optB88-vdW and RPBE are single points on those. optB88-vdW is close kin to rev-vdW-DF2, so their agreement shows little. RPBE has no dispersion, and can leave a molecule unbound on those structures, which acts as a false barrier to its landing, so its kinetics means little for bulky precursors.", "network": "The steps were listed by rule: the loss of each ligand, the scissions of small fragments, chosen transfers of H and of ligands, and the ways to volatile products. A step outside that list may be faster. A metal complex or silane that any of our cycles doses is taken only in the pose in which it lands, even where a step makes it on the face. Some have a form that is lower by 0.2 to about 2 eV, so such a step can be far too slow. A larger ligand breaks down only by the one or two routes that a rough search with the learned potential PET-MAD found easiest, and takes H in one order. That choice matters: for one Ru precursor, adding other cycles' carbon fragments cut the growth 7 to 600 times, and the precursor's own deposition thousands of times.", "rates": "Harmonic transition-state theory, on the adsorbates' own modes less a saddle's lowest, with those under 50 cm⁻¹ raised to that, and ideal gases with their full entropy. There's no tunnelling, and equivalent paths count once. Diffusion and a molecule's landing in its adsorbed state are assumed to have no barrier. An atom joins or leaves a solid, with no barrier, as a bare adatom. On a flat face a lone one usually lies well above the solid, so the last ligand may leave more easily at a real step or island. A metal atom can also do so with one of the face's O, as at a kink, and in a further run with one halogen. Either can give etching, which may or may not be real. Where DFT's layers of a compound film's own elements, or of Al or Zn, gather into islands, atoms also pass straight between those and the solids, which can speed etching as well as growth, though a step's values are a lone adatom's. Other atoms first have to leave theirs.", "simulation": "Our own mean-field rate equations, with 15 sites a nm² and nothing fitted to measurements, ran from the clean face for up to 100 cycles. Residues can go on building up for thousands, so even a growth that isn't marked as still changing may later fall, or stop. By-products never return, one with a metal, Si or B but no C or H leaves no faster than its vapour pressure in that functional allows (where it isn't also a reactant, and the calculated solids and 100 Pa of O2 can make it up; RPBE's is often many powers of ten above the others', and can give false etching), and the face keeps its structure. In a cycle, residues stay on top and block the face, and a solid that their chemical potentials favour is only noted. The precursor was also run by itself, on the steps that all its cycles on this face share, and once more with its metal's carbides, nitrides, oxides and phosphides free to grow and one atomic layer of the film within reach. Any carbon of its own can also become graphite, with no barrier, in a third such run, and in no other. In those three its own O, and its N except on a nitride, are crowded as its other fragments are. No other solid has a surface of its own, so the model can miss the growth of an oxide that ends a real window. The cycles ended sooner only where they repeated exactly, or were very slow to integrate. Any others are marked as still changing if their deposit varied by over 5% plus 0.005 atoms a nm² in the last 30, unless they swing. A swing's mean can depend on the time steps. Bare foreign adatoms that are under 1e-20 a site name no solid, unless the face also holds islands of them, or bare carbon chains.", "crowding": "A fragment's binding weakens as in DFT's layers of it, or of one with the same two or more atoms other than H, and steeply beyond the densest, which a small cell can make too sharp for a large ligand. Any other, and NH3, is raised by the layer's spreading pressure times its van der Waals footprint, and if it's volatile by at most its binding. Any attraction in DFT's layers is left out, unless single atoms gather into islands. A gas with a calculated vapour pressure counts as volatile above 1e-4 Pa, a sharp switch that can itself start or stop the growth. Only this cycle's own layers lend their curves, so another cycle on this face may crowd the same fragment differently. A molecule that may lie on top of the layer takes almost no room, so one that evaporates slowly can pile up past a layer. A metal complex's saddle is raised as its reactants are, and any other by the mean of its two sides. There are no hydrogen bonds between unlike species, so NH3 and H2O are hindered too much. In 5678 of our rev-vdW-DF2 calculations of a fragment or a saddle in a layer of another, made after this rule was chosen, the mean rise was 0.52 eV, and 0.80 eV by this rule, whose mean error was 0.50 eV (77% of the rises' mean size). 40% of those layers were of O, CO, Cl or F, and 75% on pure metals. A full layer can jam, since a step's products need their whole size in it, which can give a false lack of growth. Growth can be very sensitive to those sizes: making one residue 7% smaller cut one cycle's a hundredfold, and giving fragments that differ only in H their own sizes, in place of one, moved some onsets by over 200 K, in several functionals alike. The model also assumes that H crowds only H, that bare metal atoms crowd only each other, that a co-reactant's own O, N, halogen, Si, B, Al or Zn species crowd only each other (but for O beside a halide or oxide precursor), and that all the rest crowd each other. In DFT's layers those groups do crowd each other. The assumption stands in for a real layer's defects and for reactions on top of it, so the groups' amounts can add up to more than a real face holds. One further run has a single group. Where a layer was calculated in two cells, and its lone fragment binds more strongly in the wider one than in the narrower, that gain is left out, as is any smaller repulsion."}, "checks_against_measurements": ["This model missed our pass mark against published processes (70% of each outcome right, and temperatures within 50 K, better than guessing their median and 75% in order). So did an earlier version, whose cases guided its changes. It ran at its own doses, on flat faces, and is fitted to no case, but wasn't built blind to any. Growth counted, self-limited or not, at any temperature that the paper tried, unless one foreign solid stayed favoured. The figures are rev-vdW-DF2's. Its new cases are too few for a pass. Of 6 processes that grew the metal, it grew it in 3, but all of those are just old cases with one more dose. In 6 that grew an oxide or a nitride, it grew no metal, but nothing else either. For 7 precursors, its temperatures of decomposition were a mean 219 K from the published ones (42% of the absolute temperature; +162 K with its sign), or 120 K (23%; +40 K) if their carbon can become graphite, against 85 K for guessing their median. Many of the published ones are only upper bounds, and one is disputed. On the old cases, which are no test of the changes, it grew the metal in 19 of the 24 that did (RPBE in 4, and rev-vdW-DF2 in 2 if every adsorbate crowds every other), and wrongly in 3 of the 11 that didn't. It was off by 78 K (16%; +58 K) in 18 lowest reported temperatures of growth, against 47 K for guessing, and by 267 K (50%; +255 K) in 8 of decomposition, or 126 K (24%; +37 K) with graphite, against 86 K. Temperatures outside 50 to 650 °C count as those ends, and without graphite 9 of the 15 precursors didn't decompose below 650 °C. Most of the processes that grew the metal burn the ligands of Ru, Rh or Ir, and none confirms the model's growth from a chloride, or of a silicide or an aluminide.", "Against the tabulated enthalpies of 26 whole reactions of 12 precursors (halides, carbonyls and RuO₄), for each molecule of precursor, the mean absolute error was 1.57 eV (47% of the mean size) in rev-vdW-DF2, 1.59 (47%) in r²SCAN+rVV10, 1.94 (57%) in optB88-vdW and 1.76 (52%) in RPBE. Every one was too far uphill in every method, so the methods' spread doesn't show this error. VASP repeated three of them in all but RPBE, and was a further 0.05 to 0.36 eV uphill (2% to 13% of the error). In rev-vdW-DF2, 93 differences between them of over 0.3 eV (5.1 on average) were 15% off, and 95% had the right sign. So rev-vdW-DF2 missed our pass mark (0.5 eV and 15%). For 3 that burn two precursors' ligands, the mean absolute error was 5.53 eV (8.9% of the mean size) in rev-vdW-DF2, 4.46 (7.1%) in r²SCAN+rVV10, 5.67 (9.1%) in optB88-vdW and 4.88 (7.8%) in RPBE. So rev-vdW-DF2 missed our pass mark (the same).", "Against 15 barriers of small molecules on Ru, Rh, Ir and NiAl, derived from measurements (three are those of functionals that match molecular beams, one of them RPBE), the mean absolute error was 0.41 eV (46% of the mean size) in rev-vdW-DF2, 0.50 (55%) in r²SCAN+rVV10, 0.35 (39%) in optB88-vdW and 0.16 (18%) in RPBE. On average rev-vdW-DF2 put the 7 from the gas 0.56 eV (77%) too low, the 5 splittings on the surface 0.29 eV (31%) too low and the 3 recombinations 0.28 eV (22%) too high. In rev-vdW-DF2, 29 differences between them of over 0.2 eV (0.87 on average) were 58% off, and 86% had the right sign. So rev-vdW-DF2 missed our pass mark (0.2 eV and 25%, with differences under 50% off and 85% right in sign). RPBE met it. Trends between faces are barely tested. No measured case had a halogen, a precursor or a large ligand, or was on Mo or a silicide.", "Against 9 binding energies of H, O and small molecules on Ru, Rh and Ir, derived from measurements, the mean absolute error was 0.33 eV (29% of the mean size) in rev-vdW-DF2, 0.49 (43%) in r²SCAN+rVV10, 0.33 (29%) in optB88-vdW and 0.29 (25%) in RPBE. In rev-vdW-DF2, all of them were too strong. RPBE's error is mostly that of NH₃ and two alkanes, which it binds too weakly or not at all. In rev-vdW-DF2, 7 differences between them of over 0.2 eV (0.61 on average) were 25% off, and 100% had the right sign. So rev-vdW-DF2 missed our pass mark (0.2 eV and 25%, with differences under 50% off and 85% right in sign). Trends between faces are barely tested. No measured case had a halogen, a precursor or a large ligand, or was on Mo or a compound."], "this_network": {"fragments": 107, "steps": {"with a saddle": 152, "with an estimated top": 2}, "layers": 13}, "how_steps_are_given": "Each functional's list is the reaction energy and the barrier (electronic, in eV), and log10 of the rate constant per second at 200, 300 and 400 °C. All are for the bare face, and count from reactants that lie apart, so crowding changes them. A rate is the constant times each reactant's coverage, and a landing's is for one site at its dose's pressure. The bonds and the prefactor are rev-vdW-DF2's, and the prefactor goes with the electronic barrier at 300 °C. The lists of fastest steps rank only scissions, chosen transfers and desorption, and not additions or most other reverse steps, which may be faster.", "cycle": {"simulation": "rev-vdW-DF2's at 400 °C", "outcome": "self-limited growth, with solid C favoured", "its last cycle's balance for each Rh atom, to two figures, without traces but with side reactions, which an endless supply of gas can make huge": "Rh(EtCp)(chd)(g) + 3300 (CH3)2NNH2(g) → Rh(s) + 0.074 chd(g) + 0.67 C6H6(g) + 1000 CH3NCH2(g) + 4500 HCN(g) + 8300 H2(g) + 500 N2(g) + 0.45 NH3(g)", "route": "One closed route along that cycle's net flows, for one unit of Rh. Others run beside it, so its net reaction needn't be the balance.", "net": {"reaction": "Rh(EtCp)(chd)(g) + 13 (CH3)2NNH2(g) → Rh(s) + 13 CH3NCH2(g) + 13 HCN(g) + 43/2 H2(g)", "electronic energy, and free energy at 200, 300 and 400 °C with each gas at 1 bar, in eV": {"rev-vdW-DF2": [24.32, -5.38, -10.26, -15.21], "r²SCAN+rVV10": [27.82, -1.88, -6.75, -11.7], "optB88-vdW": [22.27, -7.43, -12.31, -17.26], "RPBE": [18.44, -11.26, -16.14, -21.09]}, "agreement": "The functionals agree on the sign at 300 °C, where they differ by up to 9.39 eV, or 83% of its mean size.", "by_other_methods": {"about": "Enthalpy at 298 K, partly from measurement. The gases and the solid's free atoms are in each method, in Gaussians, with rev-vdW-DF2's vibrations. The atoms condense by their elements' measured enthalpies of sublimation (CRC Handbook, 2000), and a compound forms from its elements in rev-vdW-DF2. It has no spin–orbit coupling, whose lowering of a heavy atom would put deposition further downhill. No rate or simulation uses it. Against the tabulated enthalpies of 12 reductions of gaseous halides and oxides by H₂, the mean absolute error was 0.46 eV (20% of the mean size) in ωB97M-V, 0.55 (23%) in ωB97M(2) and 0.35 (15%) in CCSD(T). So ωB97M-V missed our pass mark (0.5 eV and 15%). On the 26 reactions by which the slabs' methods were checked, the mean absolute error was 0.72 eV (21% of the mean size) in ωB97M-V, 0.85 (25%) in ωB97M(2) and 0.32 (9.4%) in CCSD(T). On the 3 that burn ligands, the mean absolute error was 1.68 eV (2.7% of the mean size) in ωB97M-V, 1.68 (2.7%) in ωB97M(2) and 0.32 (2.1%) in CCSD(T) (on the 1 that gave a value). No scored case had Rh or Ir.", "enthalpy_at_25_°C_eV": {"CCSD(T)": 15.5, "ωB97M-V": 17.79, "ωB97M(2)": 17.26}}}, "doses": [{"dose": "Rh(EtCp)(chd)", "sum": "Rh(EtCp)(chd)(g) + C* → Rh(s) + 2 CCHCHC(C)CHC* + 11/2 H2(g)", "steps": [{"step": "Rh(EtCp)(chd)(g) → Rh(EtCp)(chd)*", "rev-vdW-DF2": [-1.5, 0.0, 3.7, 3.6, 3.6], "r²SCAN+rVV10": [-1.91, 0.0, 3.7, 3.6, 3.6], "optB88-vdW": [-1.52, 0.0, 3.7, 3.6, 3.6], "RPBE": [0.54, 0.54, -6.9, -5.8, -5.0]}, {"step": "Rh(EtCp)(chd)* → Rh(cyclo[C(CHCH3)CHCHCHCH])(chd)* + H*", "rev-vdW-DF2": [-2.14, 0.36, 10.4, 10.8, 11.2], "r²SCAN+rVV10": [-2.43, 0.32, 10.8, 11.2, 11.5], "optB88-vdW": [-2.07, 0.45, 9.4, 10.1, 10.5], "RPBE": [-0.86, 0.55, 8.3, 9.1, 9.7], "bonds_at_the_saddle": "C–H 1.43 Å", "log10_prefactor": 14.0}, {"step": "Rh(cyclo[C(CHCH3)CHCHCHCH])(chd)* → Rh(chd)* + cyclo[C(CHCH3)CHCHCHCH]*", "rev-vdW-DF2": [-0.38, 6.9, 8.1, 8.9], "r²SCAN+rVV10": [-0.34, 0.6, 6.9, 8.1, 8.9], "optB88-vdW": [-0.37, 0.62, 6.8, 8.0, 8.8], "RPBE": [-1.04, 0.57, 7.3, 8.4, 9.1], "bonds_at_the_saddle": "Rh–C 3.06 Å", "log10_prefactor": 13.4}, {"step": "Rh(chd)* → Rh(cyclo[CH2CHCHCHCHCH])* + H*", "rev-vdW-DF2": [-0.45, 0.58, 6.8, 7.7, 8.3], "r²SCAN+rVV10": [-0.64, 0.51, 7.5, 8.3, 8.8], "optB88-vdW": [-0.33, 0.63, 6.2, 7.2, 7.9], "RPBE": [0.3, 1.04, 1.8, 3.5, 4.8], "bonds_at_the_saddle": "C–H 1.18 Å", "log10_prefactor": 12.7}, {"step": "Rh(cyclo[CH2CHCHCHCHCH])* → Rh* + cyclo[CH2CHCHCHCHCH]*", "note": "Its top is the highest of several saddles.", "rev-vdW-DF2": [-0.04, 0.8, 4.4, 5.8, 6.9], "r²SCAN+rVV10": [-0.05, 0.88, 3.5, 5.1, 6.2], "optB88-vdW": [-0.01, 0.79, 4.4, 5.9, 6.9], "RPBE": [0.1, 0.73, 5.1, 6.4, 7.3], "bonds_at_the_saddle": "Rh–C 2.10 Å", "log10_prefactor": 12.8}, {"step": "cyclo[C(CHCH3)CHCHCHCH]* → cyclo[C(CHCH2)CHCHCHCH]* + H*", "rev-vdW-DF2": [-0.15, 0.6, 7.4, 8.3, 9.0], "r²SCAN+rVV10": [-0.24, 0.57, 7.7, 8.6, 9.2], "optB88-vdW": [-0.04, 0.71, 6.2, 7.4, 8.2], "RPBE": [0.04, 0.75, 5.9, 7.1, 7.9], "bonds_at_the_saddle": "C–H 1.34 Å", "log10_prefactor": 13.6}, {"step": "cyclo[C(CHCH2)CHCHCHCH]* → cyclo[C(CHCH)CHCHCHCH]* + H*", "rev-vdW-DF2": [0.0, 0.54, 8.7, 9.5, 10.0], "r²SCAN+rVV10": [-0.07, 0.51, 9.0, 9.7, 10.2], "optB88-vdW": [0.11, 0.64, 7.6, 8.5, 9.2], "RPBE": [0.12, 0.66, 7.4, 8.4, 9.1], "bonds_at_the_saddle": "C–H 1.61 Å", "log10_prefactor": 14.2}, {"step": "cyclo[C(CHCH)CHCHCHCH]* → cyclo[C(CHC)CHCHCHCH]* + H*", "rev-vdW-DF2": [0.0, 0.55, 8.5, 9.3, 9.9], "r²SCAN+rVV10": [-0.05, 0.56, 8.4, 9.3, 9.9], "optB88-vdW": [0.05, 0.62, 7.8, 8.8, 9.4], "RPBE": [0.02, 0.59, 8.0, 9.0, 9.6], "bonds_at_the_saddle": "C–H 1.59 Å", "log10_prefactor": 14.2}, {"step": "cyclo[C(CHC)CHCHCHCH]* → CHCHCHC(CH)CHC*", "rev-vdW-DF2": [0.55, 1.17, 0.9, 3.0, 4.5], "r²SCAN+rVV10": [0.51, 1.19, 0.7, 2.8, 4.3], "optB88-vdW": [0.66, 1.26, -0.1, 2.2, 3.8], "RPBE": [0.67, 1.26, -0.1, 2.2, 3.8], "bonds_at_the_saddle": "C–C 1.99 Å", "log10_prefactor": 13.3}, {"step": "CHCHCHC(CH)CHC* → CCHCHC(CH)CHC* + H*", "rev-vdW-DF2": [-0.14, 0.44, 9.7, 10.4, 10.8], "r²SCAN+rVV10": [-0.21, 0.41, 10.0, 10.6, 11.0], "optB88-vdW": [-0.07, 0.51, 9.0, 9.8, 10.3], "RPBE": [-0.1, 0.49, 9.2, 9.9, 10.5], "bonds_at_the_saddle": "C–H 1.59 Å", "log10_prefactor": 14.2}, {"step": "cyclo[CH2CHCHCHCHCH]* → C6H6* + H*", "rev-vdW-DF2": [-0.6, 0.34, 10.4, 10.8, 11.2], "r²SCAN+rVV10": [-0.66, 0.33, 10.4, 10.9, 11.2], "optB88-vdW": [-0.53, 0.43, 9.5, 10.1, 10.5], "RPBE": [-0.47, 0.44, 9.3, 10.0, 10.4], "bonds_at_the_saddle": "C–H 1.51 Å", "log10_prefactor": 13.8}, {"step": "CCHCHC(CH)CHC* → CCHCHC(C)CHC* + H*", "rev-vdW-DF2": [-0.15, 0.42, 10.3, 10.9, 11.3], "r²SCAN+rVV10": [-0.17, 0.44, 10.0, 10.7, 11.1], "optB88-vdW": [-0.15, 0.42, 10.2, 10.8, 11.3], "RPBE": [-0.29, 0.3, 11.5, 11.9, 12.2], "bonds_at_the_saddle": "C–H 1.59 Å", "log10_prefactor": 14.6}, {"step": "C6H6* → cyclo[CCHCHCHCHCH]* + H*", "rev-vdW-DF2": [0.63, 1.13, 3.0, 4.9, 6.2], "r²SCAN+rVV10": [0.56, 1.11, 3.2, 5.1, 6.4], "optB88-vdW": [0.72, 1.22, 2.1, 4.1, 5.5], "RPBE": [0.7, 1.21, 2.2, 4.2, 5.6], "bonds_at_the_saddle": "C–H 1.72 Å", "log10_prefactor": 14.8}, {"step": "cyclo[CCHCHCHCHCH]* → cyclo[CCCHCHCHCH]* + H*", "rev-vdW-DF2": [0.38, 1.03, 4.0, 5.8, 7.1], "r²SCAN+rVV10": [0.47, 1.14, 2.8, 4.8, 6.2], "optB88-vdW": [0.28, 0.94, 5.0, 6.6, 7.8], "RPBE": [-0.12, 0.56, 9.0, 9.9, 10.6], "bonds_at_the_saddle": "C–H 1.47 Å", "log10_prefactor": 14.8}, {"step": "cyclo[CCCHCHCHCH]* → CCHCHCHCHC*", "rev-vdW-DF2": [-0.56, 0.77, 5.6, 6.9, 7.9], "r²SCAN+rVV10": [-0.77, 0.78, 5.4, 6.8, 7.8], "optB88-vdW": [-0.36, 0.84, 4.8, 6.3, 7.3], "RPBE": [-0.05, 0.8, 5.2, 6.6, 7.6], "bonds_at_the_saddle": "C–C 1.95 Å", "log10_prefactor": 13.7}, {"step": "CCHCHCHCHC* → CCHCHCCHC* + H*", "rev-vdW-DF2": [0.15, 0.88, 6.1, 7.5, 8.4], "r²SCAN+rVV10": [0.08, 0.96, 5.3, 6.8, 7.8], "optB88-vdW": [0.28, 0.93, 5.6, 7.1, 8.1], "RPBE": [0.29, 0.82, 6.7, 8.0, 8.9], "bonds_at_the_saddle": "C–H 1.54 Å", "log10_prefactor": 15.2}, {"step": "CCHCHCCHC* + C* → CCHCHC(C)CHC*", "rev-vdW-DF2": [-0.17, 1.01, 2.2, 4.1, 5.4], "r²SCAN+rVV10": [0.02, 1.21, 0.1, 2.4, 4.0], "optB88-vdW": [-0.27, 0.92, 3.2, 4.9, 6.2], "RPBE": [-0.36, 0.86, 3.8, 5.4, 6.6], "bonds_at_the_saddle": "C–C 2.33 Å", "log10_prefactor": 13.0}, {"step": "2 H* → H2*, with no saddle by assumption", "times": "11/2", "note": "Many starts of H2* fell apart as they relaxed on the learned potential PET-MAD, so the simulation lets it split and rejoin with no saddle, beside any path that has one. DFT didn't test that.", "reaction_energy_eV": {"rev-vdW-DF2": 0.57, "r²SCAN+rVV10": 0.62, "optB88-vdW": 0.53, "RPBE": 0.53}}, {"step": "H2* → H2(g)", "times": "11/2", "rev-vdW-DF2": [0.47, 0.47, 9.4, 10.2, 10.7], "r²SCAN+rVV10": [0.65, 0.65, 7.4, 8.6, 9.3], "optB88-vdW": [0.39, 0.39, 10.3, 10.9, 11.3], "RPBE": [0.22, 0.22, 12.0, 12.3, 12.6], "log10_prefactor": 14.3}, {"step": "Rh* → Rh(s)", "reaction_energy_eV": {"rev-vdW-DF2": -1.55, "r²SCAN+rVV10": -1.62, "optB88-vdW": -1.47, "RPBE": -1.36}}]}, {"dose": "(CH3)2NNH2", "sum": "2 CCHCHC(C)CHC* + 13 (CH3)2NNH2(g) → 13 CH3NCH2(g) + 13 HCN(g) + 16 H2(g) + C*", "steps": [{"step": "CCHCHC(C)CHC* → CCHCHCCHC* + C*", "times": "2", "rev-vdW-DF2": [0.17, 1.19, 0.7, 2.9, 4.4], "r²SCAN+rVV10": [-0.02, 1.19, 0.7, 2.8, 4.4], "optB88-vdW": [0.27, 1.19, 0.7, 2.9, 4.4], "RPBE": [0.36, 1.22, 0.4, 2.6, 4.1], "bonds_at_the_saddle": "C–C 2.33 Å", "log10_prefactor": 13.3}, {"step": "(CH3)2NNH2(g) → (CH3)2NNH2*", "times": "13", "rev-vdW-DF2": [-1.7, 0.0, 5.0, 5.0, 4.9], "r²SCAN+rVV10": [-1.99, 0.0, 5.0, 5.0, 4.9], "optB88-vdW": [-1.72, 0.0, 5.0, 5.0, 4.9], "RPBE": [-0.36, 0.0, 3.1, 2.7, 2.4]}, {"step": "CCHCHCCHC* → CHCCHCHC* + C*", "times": "2", "rev-vdW-DF2": [0.24, 1.34, -0.4, 2.0, 3.8], "r²SCAN+rVV10": [0.23, 1.43, -1.3, 1.3, 3.1], "optB88-vdW": [0.16, 1.23, 0.8, 3.0, 4.6], "RPBE": [0.08, 1.16, 1.5, 3.6, 5.1], "bonds_at_the_saddle": "C–C 2.15 Å", "log10_prefactor": 13.8}, {"step": "(CH3)2NNH2* → N(CH3)2* + NH2*", "times": "13", "rev-vdW-DF2": [-1.04, 0.38, 10.2, 10.8, 11.2], "r²SCAN+rVV10": [-1.17, 0.48, 9.1, 9.9, 10.4], "optB88-vdW": [-1.04, 0.33, 10.8, 11.3, 11.6], "RPBE": [-0.96, 0.33, 10.8, 11.3, 11.6], "bonds_at_the_saddle": "N–N 2.12 Å", "log10_prefactor": 14.1}, {"step": "CHCCHCHC* → CCHCHC* + CH*", "times": "2", "rev-vdW-DF2": [-0.42, 0.83, 4.2, 5.6, 6.7], "r²SCAN+rVV10": [0.8, 4.5, 5.9, 6.9], "optB88-vdW": [-0.27, 0.89, 3.6, 5.1, 6.3], "RPBE": [-0.22, 0.88, 3.6, 5.2, 6.3], "bonds_at_the_saddle": "C–C 2.35 Å", "log10_prefactor": 13.0}, {"step": "CCHCHC* → CHCHC* + C*", "times": "2", "rev-vdW-DF2": [0.54, 1.53, -2.7, 0.0, 2.0], "r²SCAN+rVV10": [0.39, 1.54, -2.8, 0.0, 1.9], "optB88-vdW": [0.56, 1.56, -3.1, -0.3, 1.7], "RPBE": [0.59, 1.58, -3.3, -0.4, 1.6], "bonds_at_the_saddle": "C–C 2.08 Å", "log10_prefactor": 13.5}, {"step": "N(CH3)2* → CH3NCH2* + H*", "times": "13", "rev-vdW-DF2": [-0.31, 0.45, 9.2, 9.8, 10.3], "r²SCAN+rVV10": [-0.35, 0.46, 9.1, 9.8, 10.3], "optB88-vdW": [-0.24, 0.54, 8.2, 9.1, 9.7], "RPBE": [-0.22, 0.53, 8.4, 9.2, 9.8], "bonds_at_the_saddle": "C–H 1.47 Å", "log10_prefactor": 13.8}, {"step": "CH3NCH2* → CH3NCH2(g)", "times": "13", "rev-vdW-DF2": [1.77, 1.77, -0.2, 2.9, 5.1], "r²SCAN+rVV10": [2.03, 2.03, -3.0, 0.6, 3.2], "optB88-vdW": [1.73, 1.73, 0.3, 3.3, 5.5], "RPBE": [0.65, 0.65, 11.7, 12.7, 13.1], "log10_prefactor": 18.5}, {"step": "CHCHC* → CCHC* + H*", "times": "2", "rev-vdW-DF2": [0.23, 0.75, 6.4, 7.6, 8.4], "r²SCAN+rVV10": [0.19, 0.75, 6.4, 7.6, 8.4], "optB88-vdW": [0.32, 0.84, 5.5, 6.8, 7.8], "RPBE": [0.29, 0.81, 5.8, 7.1, 8.0], "bonds_at_the_saddle": "C–H 1.63 Å", "log10_prefactor": 14.2}, {"step": "CCHC* → CHC* + C*", "times": "2", "rev-vdW-DF2": [-0.02, 1.13, 2.1, 4.2, 5.6], "r²SCAN+rVV10": [-0.18, 1.13, 2.2, 4.2, 5.6], "optB88-vdW": [0.04, 1.13, 2.2, 4.2, 5.6], "RPBE": [0.07, 1.18, 1.6, 3.7, 5.2], "bonds_at_the_saddle": "C–C 2.15 Å", "log10_prefactor": 14.1}, {"step": "CHC* → CH* + C*", "times": "2", "rev-vdW-DF2": [-0.45, 0.87, 3.6, 5.2, 6.3], "r²SCAN+rVV10": [-0.57, 0.85, 3.9, 5.4, 6.5], "optB88-vdW": [-0.45, 0.86, 3.7, 5.2, 6.3], "RPBE": [-0.42, 0.87, 3.6, 5.1, 6.3], "bonds_at_the_saddle": "C–C 2.29 Å", "log10_prefactor": 12.8}, {"step": "NH2* → NH* + H*", "times": "13", "rev-vdW-DF2": [-0.28, 0.91, 5.2, 6.6, 7.6], "r²SCAN+rVV10": [-0.34, 0.91, 5.1, 6.5, 7.6], "optB88-vdW": [-0.22, 0.98, 4.4, 6.0, 7.1], "RPBE": [-0.19, 1.01, 4.0, 5.7, 6.8], "bonds_at_the_saddle": "N–H 1.41 Å", "log10_prefactor": 14.6}, {"step": "NH* → H* + N*", "times": "13", "rev-vdW-DF2": [0.08, 1.17, 2.4, 4.3, 5.7], "r²SCAN+rVV10": [-0.01, 1.18, 2.2, 4.2, 5.6], "optB88-vdW": [0.15, 1.23, 1.8, 3.8, 5.3], "RPBE": [0.13, 1.2, 2.0, 4.0, 5.4], "bonds_at_the_saddle": "N–H 1.46 Å", "log10_prefactor": 14.6}, {"step": "CH* + N* → HCN*", "times": "4", "rev-vdW-DF2": [0.73, 1.59, -3.6, -0.6, 1.5], "r²SCAN+rVV10": [0.85, 1.72, -5.0, -1.8, 0.5], "optB88-vdW": [0.66, 1.6, -3.7, -0.7, 1.4], "RPBE": [0.63, 1.56, -3.2, -0.3, 1.7], "bonds_at_the_saddle": "C–N 1.80 Å", "log10_prefactor": 13.4}, {"step": "C* + N* → CN*", "times": "9", "rev-vdW-DF2": [0.47, 1.88, -6.2, -2.8, -0.4], "r²SCAN+rVV10": [0.58, 2.05, -8.1, -4.3, -1.6], "optB88-vdW": [0.36, 1.87, -6.2, -2.8, -0.3], "RPBE": [0.3, 1.81, -5.5, -2.2, 0.2], "bonds_at_the_saddle": "C–N 1.84 Å", "log10_prefactor": 13.7}, {"step": "CN* + H* → HCN*", "times": "9", "rev-vdW-DF2": [-0.02, 0.82, 4.6, 6.1, 7.2], "r²SCAN+rVV10": [0.11, 0.87, 4.0, 5.6, 6.8], "optB88-vdW": [-0.05, 0.84, 4.4, 5.9, 7.0], "RPBE": [-0.04, 0.81, 4.6, 6.1, 7.2], "bonds_at_the_saddle": "C–H 1.44 Å", "log10_prefactor": 13.3}, {"step": "HCN* → HCN(g)", "times": "13", "rev-vdW-DF2": [1.53, 1.53, 0.9, 3.6, 5.5], "r²SCAN+rVV10": [1.79, 1.79, -1.9, 1.4, 3.6], "optB88-vdW": [1.42, 1.42, 2.1, 4.7, 6.4], "RPBE": [0.79, 0.79, 8.8, 10.2, 11.1], "log10_prefactor": 17.1}, {"step": "2 H* → H2*", "times": "16", "rev-vdW-DF2": [0.57, 0.59, 7.6, 8.9, 9.8], "r²SCAN+rVV10": [0.62, 0.63, 7.1, 8.5, 9.4], "optB88-vdW": [0.53, 0.57, 8.1, 9.3, 10.1], "RPBE": [0.53, 0.55, 8.1, 9.3, 10.1], "bonds_at_the_saddle": "H–H 1.17 Å", "log10_prefactor": 14.1}, {"step": "H2* → H2(g)", "times": "16", "values": "as above"}]}]}, "competing_reactions": {"fastest_steps_of_each_reactant_and_ligand": {"Rh(EtCp)(chd)*": [{"step": "Rh(EtCp)(chd)* → Rh(cyclo[C(CHCH3)CHCHCHCH])(chd)* + H*", "values": "as above"}, {"step": "Rh(EtCp)(chd)* → Rh(chd)* + (EtCp)*", "note": "Its top isn't a converged saddle, but is held where a learned potential's was.", "rev-vdW-DF2": [-2.06, 0.37, 9.2, 9.7, 10.2], "r²SCAN+rVV10": [-2.21, 0.36, 9.2, 9.8, 10.2], "optB88-vdW": [-2.06, 0.36, 9.2, 9.8, 10.2], "RPBE": [-1.63, 0.64, 6.2, 7.3, 8.1], "log10_prefactor": 13.0}, {"step": "Rh(EtCp)(chd)* → Rh(cyclo[CH2CHCHCHCHCH])(EtCp)* + H*", "rev-vdW-DF2": [-2.26, 0.77, 6.1, 7.3, 8.2], "r²SCAN+rVV10": [-2.59, 0.81, 5.6, 6.9, 7.8], "optB88-vdW": [-2.11, 0.76, 6.1, 7.3, 8.2], "RPBE": [-0.92, 7.7, 8.7, 9.3], "bonds_at_the_saddle": "C–H 1.48 Å", "log10_prefactor": 14.0}, {"step": "Rh(EtCp)(chd)* → Rh(EtCp)(chd)(g)", "rev-vdW-DF2": [1.5, 1.5, 1.8, 4.5, 6.4], "r²SCAN+rVV10": [1.91, 1.91, -2.6, 0.9, 3.3], "optB88-vdW": [1.52, 1.52, 1.6, 4.4, 6.3], "RPBE": [-0.54, 0.0, 13.0, 13.1, 13.1], "log10_prefactor": 17.7}], "(CH3)2NNH2*": [{"step": "(CH3)2NNH2* → N(CH3)2* + NH2*", "values": "as above"}, {"step": "(CH3)2NNH2* → CH3N(CH2)NH2* + H*", "rev-vdW-DF2": [-0.27, 0.7, 6.5, 7.6, 8.3], "r²SCAN+rVV10": [-0.35, 0.67, 6.8, 7.8, 8.5], "optB88-vdW": [-0.17, 0.81, 5.3, 6.6, 7.5], "RPBE": [-0.1, 0.85, 4.9, 6.2, 7.2], "bonds_at_the_saddle": "C–H 1.45 Å", "log10_prefactor": 13.7}, {"step": "(CH3)2NNH2* → (CH3)2NNH2(g)", "rev-vdW-DF2": [1.7, 1.7, 0.6, 3.6, 5.6], "r²SCAN+rVV10": [1.99, 1.99, -2.4, 1.1, 3.5], "optB88-vdW": [1.72, 1.72, 0.4, 3.4, 5.5], "RPBE": [0.36, 0.36, 13.0, 13.1, 13.1], "log10_prefactor": 18.5}], "(EtCp)*": [{"step": "(EtCp)* → cyclo[C(CHCH3)CHCHCHCH]* + H*", "rev-vdW-DF2": [-0.46, 0.34, 10.3, 10.8, 11.2], "r²SCAN+rVV10": [-0.56, 0.31, 10.7, 11.1, 11.4], "optB88-vdW": [-0.39, 0.43, 9.4, 10.1, 10.5], "RPBE": [-0.27, 0.48, 8.9, 9.7, 10.2], "bonds_at_the_saddle": "C–H 1.42 Å", "log10_prefactor": 13.8}], "chd*": [{"step": "chd* → cyclo[CH2CHCHCHCHCH]* + H*", "rev-vdW-DF2": [-0.62, 0.29, 10.2, 10.7, 11.1], "r²SCAN+rVV10": [-0.73, 0.28, 10.3, 10.8, 11.1], "optB88-vdW": [-0.52, 0.32, 9.9, 10.4, 10.8], "RPBE": [-0.45, 0.31, 10.0, 10.5, 10.9], "bonds_at_the_saddle": "C–H 1.14 Å", "log10_prefactor": 13.3}, {"step": "chd* → chd(g)", "rev-vdW-DF2": [2.4, 2.4, -7.2, -2.7, 0.4], "r²SCAN+rVV10": [2.81, 2.81, -11.5, -6.3, -2.7], "optB88-vdW": [2.3, 2.3, -6.1, -1.9, 1.1], "RPBE": [0.7, 0.7, 11.0, 12.2, 13.1], "log10_prefactor": 18.4}]}, "the_precursor_alone": {"about": "One dose and purge of the precursor on the clean face at 400 °C, in rev-vdW-DF2's simulation.", "gases_given_off_less_taken_up_per_nm2": {"H2(g)": 8.4, "Rh(EtCp)(chd)(g)": -1.6, "C6H6(g)": 0.23, "chd(g)": 0.022}, "left_on_each_nm2": {"CCHCHC(C)CHC*": 2.4, "CCHCHC*": 0.47}, "one_of_its_routes": "Rh(EtCp)(chd)(g) → Rh(s) + C6H6(g) + CCHCHC(C)CHC* + 4 H2(g)", "steps": [{"step": "Rh(EtCp)(chd)(g) → Rh(EtCp)(chd)*", "values": "as above"}, {"step": "Rh(EtCp)(chd)* → Rh(cyclo[C(CHCH3)CHCHCHCH])(chd)* + H*", "values": "as above"}, {"step": "Rh(cyclo[C(CHCH3)CHCHCHCH])(chd)* → Rh(chd)* + cyclo[C(CHCH3)CHCHCHCH]*", "values": "as above"}, {"step": "Rh(chd)* → Rh(cyclo[CH2CHCHCHCHCH])* + H*", "values": "as above"}, {"step": "Rh(cyclo[CH2CHCHCHCHCH])* → Rh* + cyclo[CH2CHCHCHCHCH]*", "values": "as above"}, {"step": "cyclo[C(CHCH3)CHCHCHCH]* → cyclo[C(CHCH2)CHCHCHCH]* + H*", "values": "as above"}, {"step": "cyclo[C(CHCH2)CHCHCHCH]* → cyclo[C(CHCH)CHCHCHCH]* + H*", "values": "as above"}, {"step": "cyclo[C(CHCH)CHCHCHCH]* → cyclo[C(CHC)CHCHCHCH]* + H*", "values": "as above"}, {"step": "cyclo[C(CHC)CHCHCHCH]* → CHCHCHC(CH)CHC*", "values": "as above"}, {"step": "CHCHCHC(CH)CHC* → CCHCHC(CH)CHC* + H*", "values": "as above"}, {"step": "cyclo[CH2CHCHCHCHCH]* → C6H6* + H*", "values": "as above"}, {"step": "CCHCHC(CH)CHC* → CCHCHC(C)CHC* + H*", "values": "as above"}, {"step": "C6H6* → C6H6(g)", "rev-vdW-DF2": [2.39, 2.39, -7.8, -3.4, -0.4], "r²SCAN+rVV10": [2.81, 2.81, -12.3, -7.1, -3.5], "optB88-vdW": [2.21, 2.21, -5.9, -1.8, 1.0], "RPBE": [11.1, 12.2, 13.0], "log10_prefactor": 17.6}, {"step": "2 H* → H2*, with no saddle by assumption", "times": "4", "values": "as above"}, {"step": "H2* → H2(g)", "times": "4", "values": "as above"}, {"step": "Rh* → Rh(s)", "values": "as above"}]}, "by_thermodynamics": {"about": "Each reactant's most favourable overall reaction by itself or with the film, whatever its rate, among the calculated solids and this network's gases, by rev-vdW-DF2's free energy at 300 °C.", "Rh(EtCp)(chd)": {"reaction": "Rh(EtCp)(chd)(g) → Rh(s) + 35/4 C(s) + 17/4 CH4(g)", "electronic energy, and free energy at 200, 300 and 400 °C with each gas at 1 bar, in eV": {"rev-vdW-DF2": [-5.1, -7.24, -7.64, -8.02], "r²SCAN+rVV10": [-5.25, -7.4, -7.79, -8.17], "optB88-vdW": [-5.29, -7.44, -7.83, -8.21], "RPBE": [-4.25, -6.39, -6.79, -7.17]}, "agreement": "The functionals agree on the sign at 300 °C, where they differ by up to 1.04 eV, or 14% of its mean size."}, "(CH3)2NNH2": {"reaction": "(CH3)2NNH2(g) → N2(g) + 2 CH4(g)", "electronic energy, and free energy at 200, 300 and 400 °C with each gas at 1 bar, in eV": {"rev-vdW-DF2": [-1.71, -3.26, -3.54, -3.81], "r²SCAN+rVV10": [-1.76, -3.32, -3.59, -3.87], "optB88-vdW": [-1.83, -3.38, -3.66, -3.94], "RPBE": [-2.3, -3.86, -4.13, -4.41]}, "agreement": "The functionals agree on the sign at 300 °C, where they differ by up to 0.59 eV, or 16% of its mean size."}}, "decomposition_in_the_gas": {"method": "Single points in Gaussian bases in our DFT code, on PBE0-D3(BJ) structures, for the single steps that a search with the learned potential OrbMol-v2 found likeliest. Saddles have transition-state theory's rates, and bonds that break without one a ceiling, from rejoining at every collision. The rates are for 10 Pa of the vapour in 100 Pa of N2, and are forward ones alone, so less is lost where the products rejoin. Surfaces, chains and routes of several steps aren't counted, and can be far faster. Against 5 measured rates of silanes' and aluminium alkyls' eliminations at high pressure, the rates were off by a mean factor of 18.1 in ωB97M-V, 19.8 in PBE0-D3(BJ) and 86.0 in r²SCAN-D4. As free-energy barriers, in ωB97M-V, 8 differences between them of over 0.2 eV (0.68 on average) were 29% off, and 100% had the right sign. So ωB97M-V missed our pass mark (tenfold, with differences under 50% off and 85% right in sign). No transition metal's rate was checked, nor the slowing at low pressure. These rates aren't in the simulation.", "Rh(EtCp)(chd)": {"fastest_at_400_°C": "Rh(EtCp)(chd) → Rh(EtCp) + chd", "doubts": ["A cyclic diene can pass its hydrogens to the metal and on to another ligand, or lose them as H2, in several steps, which the total lacks.", "Some of these results are doubtful; see the notes after them."], "log10 of a ceiling on the calculated channels' forward rate per second at 200, 300 and 400 °C": {"ωB97M-V": [-13.1, -7.1, -2.9], "PBE0-D3(BJ)": [-15.3, -8.9, -4.4], "r²SCAN-D4": [-17.5, -10.7, -6.0], "ωB97M(2)": [-20.3, -13.0, -7.9], "CCSD(T)": [-18.8, -11.8, -6.9]}, "notes_on_the_results": {"doubts": ["The fastest channel, Rh(EtCp)(chd) → Rh(EtCp) + chd, needs a change of spin, so its real rate may be lower by many powers of ten.", "ωB97M-V's energy of Rh(EtCp)(chd) → Rh(EtCp) + chd is 52 kJ/mol below CCSD(T)'s 373 (both electronic), so the main value is unsure."]}}, "(CH3)2NNH2": {"fastest_at_400_°C": "(CH3)2NNH2 → N(CH3)2 + NH2", "log10 of a ceiling on the calculated channels' forward rate per second at 200, 300 and 400 °C": {"ωB97M-V": [-9.6, -4.9, -1.7], "PBE0-D3(BJ)": [-8.5, -4.0, -1.1], "r²SCAN-D4": [-6.3, -2.5, 0.1], "ωB97M(2)": [-10.2, -5.3, -2.0], "CCSD(T)": [-9.4, -4.7, -1.6]}}}}, "simulated_growth": {"about": "Simulated every 25 °C. Growth is the metal's atoms a nm² in the last cycle, and counts from 0.15. It's unlimited, as in chemical vapour deposition, if it's over 30 or if a dose of the precursor by itself still deposits over a quarter as much after 200 to 1,900 s of it, on the shared steps, which lack any traps or routes that this cycle's add. That deposit may then still be changing, by tenfold or more. What one reactant deposits otherwise is named at about that share, and etching is a net loss of the metal. Such rates assume an endless supply of gas. Self-limited growth needn't be saturated, since the cycle may clear the residues that stop a reactant by itself. A window is where growth is self-limited, the metal's share of the deposit is within 9 at.% of the film's, the precursor doesn't go on depositing with its residues, and no foreign solid is named. One is named only if it's favoured at the end of every dose (in unlimited growth, of the precursor's), among the elements and the incomplete set of compounds, nearly all binary, that were calculated. The face also has to hold over one atom a nm² of each of its foreign elements, even if only in whole ligands, so a solid may be favoured within a window too. Of several, the one that gains most for each of its atoms is named, though another may be more stable. All four functionals put every checked deposition from a halide, a carbonyl or RuO4 too far uphill, by about half of its enthalpy's mean size, so a lack of growth, or etching, may be false even where they agree.", "doubt": "The precursor's carbon has no sink in the model's main runs, so any that stays shuts the face, and limits the growth by assumption. A lack of deposition by the precursor alone, or a window's upper end, is therefore no sign that it's stable. In the other limit, if its carbon can also become graphite with no barrier, which may be too easy, the precursor alone first goes on depositing at 325 °C in rev-vdW-DF2. Only bare C atoms and chains become graphite, so any other fragments can jam the face, and delay that by over 100 K.", "rev-vdW-DF2": {"outcomes": {"50 to 350 °C": "no growth of Rh, with solid C favoured", "375 to 650 °C": "self-limited growth, with solid C favoured"}, "°C": [100, 150, 200, 250, 300, 350, 400], "Rh in a cycle": [0, 0, 0, 0, 0, 0.092, 0.31], "Rh from the precursor alone, with no sink for its carbon": [0, 0, 0, 0, 0, 0, 0], "Rh from the precursor alone, if its residues can form solids, and its carbon graphite, with no barrier": [0, 0, 0, 0.007, 0, 3.3, 6.0], "C left in broken ligands by its first dose": [18, 18, 19, 19, 19, 19, 19], "at_350_°C_where_the_cycles_give_no_growth": {"left_on_each_nm2": {"N*": 5.8, "CCHCHC*": 1.8, "CCHCHC(C)CHC*": 1.5, "CN*": 0.11}, "most_limiting_step": "CH* + N* → HCN*, in the dose and purge of (CH3)2NNH2. Its barrier on the bare face is 1.59 eV. Made ten times faster both ways, it raises the growth a few cycles later from 0.092 to 0.21, the most of 45 tried that pile up no residue. Over the last 20 of 200 more cycles the mean growth is 0.21 with that haste, and 0.092 without."}}, "r²SCAN+rVV10": {"outcomes": {"50 to 400 °C": "no growth of Rh, with solid C favoured", "425 to 650 °C": "self-limited growth, with solid C favoured"}, "°C": [100, 150, 200, 250, 300, 350, 400], "Rh in a cycle": [0, 0, 0, 0, 0, 0, 0], "Rh from the precursor alone, with no sink for its carbon": [0, 0, 0, 0, 0, 0, 0], "Rh from the precursor alone, if its residues can form solids, and its carbon graphite, with no barrier": [0, 0, 0, 0, 0.017, 3.3, 3.7], "C left in broken ligands by its first dose": [19, 20, 20, 20, 20, 20, 20], "at_400_°C_where_the_cycles_give_no_growth": {"left_on_each_nm2": {"N*": 5.7, "CCHCHC*": 1.8, "CCHCHC(C)CHC*": 1.6, "CN*": 0.12}, "most_limiting_step": "CH* + N* → HCN*, in the dose and purge of (CH3)2NNH2. Its barrier on the bare face is 1.72 eV. Made ten times faster both ways, it raises the growth a few cycles later from 0.00041 to 0.25, the most of 54 tried that pile up no residue. Over the last 20 of 200 more cycles the mean growth is 0.25 with that haste, and 0.00041 without."}}, "optB88-vdW": {"outcomes": {"50 to 350 °C": "no growth of Rh, with solid C favoured", "375 to 650 °C": "self-limited growth, with solid C favoured"}, "°C": [100, 150, 200, 250, 300, 350, 400], "Rh in a cycle": [0, 0, 0, 0, 0.0089, 0.13, 0.32], "Rh from the precursor alone, with no sink for its carbon": [0, 0, 0, 0, 0, 0, 0], "Rh from the precursor alone, if its residues can form solids, and its carbon graphite, with no barrier": [0, 0, 0, 0, 0, 3.4, 5.8], "C left in broken ligands by its first dose": [18, 18, 18, 18, 18, 18, 18], "at_350_°C_where_the_cycles_give_no_growth": {"left_on_each_nm2": {"N*": 5.8, "CCHCHC(C)CHC*": 1.6, "CCHCHC*": 1.4, "CN*": 0.26}, "most_limiting_step": "CH* + N* → HCN*, in the dose and purge of (CH3)2NNH2. Its barrier on the bare face is 1.60 eV. Made ten times faster both ways, it raises the growth a few cycles later from 0.13 to 0.45, the most of 58 tried that pile up no residue. Over the last 20 of 200 more cycles the mean growth is 0.45 with that haste, and 0.13 without."}}, "RPBE": {"outcomes": {"50 to 75 °C": "no growth of Rh, with solid C favoured", "100 to 650 °C": "no growth of Rh"}, "°C": [100, 150, 200, 250, 300, 350, 400], "Rh in a cycle": [0, 0, 0, 0, 0, 0, 0], "Rh from the precursor alone, with no sink for its carbon": [0, 0, 0, 0, 0, 0, 0], "Rh from the precursor alone, if its residues can form solids, and its carbon graphite, with no barrier": [0, 0, 0, 0, 0, 0, 0], "C left in broken ligands by its first dose": [0, 0, 0, 0, 0, 0, 0], "at_400_°C_where_the_cycles_give_no_growth": {"left_on_each_nm2": {"N*": 4.7}, "most_limiting_step": "Rh(EtCp)(chd)* → Rh(cyclo[C(CHCH3)CHCHCHCH])(chd)* + H*, in the dose and purge of Rh(EtCp)(chd). Its barrier on the bare face is 0.55 eV. Made ten times faster both ways, it raises the growth a few cycles later from 1.8e-07 to 1.3e-06, the most of 63 tried that pile up no residue. Over the last 20 of 200 more cycles the mean growth is 1.3e-06 with that haste, and 1.8e-07 without."}}, "rev-vdW-DF2, if every adsorbate crowds every other": {"50 to 375 °C": "no growth of Rh, with solid C favoured", "400 to 425 °C": "self-limited growth, with solid C favoured", "450 to 650 °C": "self-limited growth"}}, "one_simulated_cycle": {"about": "Cycle 5 of rev-vdW-DF2's simulation at 400 °C, on each nm². Only the largest amounts are given.", "doses": [{"dose": "Rh(EtCp)(chd)", "gases_given_off_less_taken_up": {"H2(g)": 0.98, "HCN(g)": 0.69, "Rh(EtCp)(chd)(g)": -0.31, "C6H6(g)": 0.21, "chd(g)": 0.023}, "left_after_its_purge": {"N*": 4.0, "CCHCHC(C)CHC*": 2.2, "CCHCHC*": 0.72}}, {"dose": "(CH3)2NNH2", "gases_given_off_less_taken_up": {"H2(g)": 2500, "HCN(g)": 1400, "(CH3)2NNH2(g)": -1000, "CH3NCH2(g)": 310, "N2(g)": 150, "NH3(g)": 0.14}, "left_after_its_purge": {"N*": 4.1, "CCHCHC(C)CHC*": 1.7, "CCHCHC*": 0.93, "CCHC*": 0.14, "C*": 0.097}}]}, "simulated_window_up_to_400_°C": {"rev-vdW-DF2": "none", "r²SCAN+rVV10": "none", "optB88-vdW": "none", "RPBE": "none", "agreement": "No functional has one.", "rev-vdW-DF2, if every adsorbate crowds every other": "none", "self-limited growth, without the window's other conditions": {"rev-vdW-DF2": "375 to 400 °C", "r²SCAN+rVV10": "none", "optB88-vdW": "375 to 400 °C", "RPBE": "none"}}}